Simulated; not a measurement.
{"formula": "MnNiP4", "space_group": "P2/m", "property": "electric field gradients and quadrupole couplings", "method": {"name": "r²SCAN", "program": "our DFT code", "known_error": "In our tests on 74 crystals, 83 quadrupole couplings of various elements lay typically 10% from the measured ones, and within 25% four times in five, though small ones can be far off."}, "notes": ["The gradients are for atoms at rest. Vzz is the tensor's principal value of largest size. A coupling is the size of eQVzz/h, for the isotope's tabulated quadrupole moment Q (Stone, IAEA, INDC(NDS)-0833, 2021). A site's number counts its element's sites in the structure's order.", "The gradient at Ni is less sure than the known error says. In our repeats of gradients over 0.3 × 10²¹ V/m² that passed our other checks, our DFT code's and VASP's sizes differed by over a quarter at 17 of 48 sites of Ni and 12 of 44 of Ir, against 4% of all others."], "caution": "Some of these results are doubtful; see the notes after them.", "values": {"sites": {"Mn": {"Vzz_1e21_V_per_m2": 9.58, "asymmetry": 0.79, "Vzz_axis": "along b", "isotope": "55Mn", "quadrupole_coupling_size_MHz": 76.5, "highest_NQR_line_MHz": 20.9}, "Ni": {"Vzz_1e21_V_per_m2": -2.23, "asymmetry": 0.37, "isotope": "61Ni", "quadrupole_coupling_size_MHz": 8.72, "highest_NQR_line_MHz": 4.46}, "P1": {"Vzz_1e21_V_per_m2": -8.12, "asymmetry": 0.57}, "P2": {"Vzz_1e21_V_per_m2": -6.07, "asymmetry": 0.15}}}, "structure": {"cell": {"a": 4.907, "b": 2.84, "c": 5.644, "beta": 89.92}, "sites": [["Mn", "1a", 0, 0, 0], ["Ni", "1h", 0.5, 0.5, 0.5], ["P", "2m", 0.1682, 0, 0.6341], ["P", "2n", 0.3237, 0.5, 0.1235]], "relaxed_in": "r²SCAN", "starting_structure": "a guess, made by putting other elements into another crystal's structure, and relaxing or resizing it with learned potentials"}, "ground_state": {"method": "r²SCAN", "program": "our DFT code", "energy_above_hull_meV_per_atom": 15, "magnetic_order": "none"}, "notes_on_the_results": {"notes": ["By Löwdin's projections, Mn's d orbitals hold 6.17 electrons, and dxy + dx²−y² − (dxz + dyz)/2 − dz² is +0.27, with z along the axis of Vzz. These counts move charge from anions to cations, so they compare only between sites with like neighbours, and to about 0.03 electron. A positive imbalance makes Vzz more positive, but uneven p orbitals, which aren't counted, often outweigh it.", "At Ni, P1 and P2, a coarser mesh of k-points may change the gradient by up to a quarter, or by 0.04 × 10²¹ V/m² where it is small."]}, "run_times": {"this_property": ["Our DFT code, r²SCAN single point with electric field gradients, 2 runs (6 atoms): 12 s (2,304 k-points) and 21 s (4,800 k-points) on 16 vCPUs (AMD EPYC).", "Our DFT code, r²SCAN single point (6 atoms, 1,008 k-points): 24 s on 4 vCPUs (AMD EPYC).", "Together these used 10 vCPU-minutes."]}}